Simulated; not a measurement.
{"formula": "AuAl2", "space_group": "Fm-3m", "property": "Bader charges", "method": {"name": "r²SCAN, with Bader's analysis of the density", "program": "our DFT code", "known_error": "In our tests on over 100 crystals, our DFT code's and VASP's mean charges of an element differed by 0.01 e in the median, and by about 0.3 e at most, in perchlorates, where our DFT code's match a calculation with all the electrons."}, "notes": ["A Bader charge is not an oxidation state: in a salt it's usually smaller, and in an alloy it also counts how the atoms share the space.", "Our own script averages the atoms' charges, and gives any maximum of the density on a bond between two like atoms of a non-metal or metalloid to those atoms.", "Electrons between the atoms, as in an electride, count as an atom's unless the density has a maximum there.", "The values leave out spin–orbit coupling."], "structure": {"cell": {"a": 6.01}, "sites": [["Au", "4a", 0, 0, 0], ["Al", "8c", 0.25, 0.25, 0.25]], "relaxed_in": "r²SCAN", "starting_structure": "a measured one from the Crystallography Open Database"}, "values": {"mean_charges_e": {"Au": -3.72, "Al": 1.86}, "mean_basin_volumes_Å3": {"Au": 38.4, "Al": 7.9}}, "ground_state": {"method": "r²SCAN", "program": "our DFT code", "energy_above_hull_meV_per_atom": 0, "magnetic_order": "none"}, "run_times": {"this_property": ["Our DFT code, r²SCAN single point with Bader charges (3 atoms, 16×16×16 k-mesh): 4 s on 4 vCPUs (AMD EPYC)."]}}